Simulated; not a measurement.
{"formula": "TlCl2", "space_group": "I4_1/a", "property": "surface energy and band edges", "of": {"face": "(1 0 1)", "termination": "TlCl, with Cl at 0.65 Å beneath it as cut"}, "method": {"name": "r²SCAN+rVV10 on a slab, with HSE06 for the band edges that are marked so", "program": "dft", "known_error": "In our tests on ten faces, ionisation energies were on average 0.4 eV off in HSE06 and 0.8 in r²SCAN, and up to 1.1 and 1.7 too low (MgO), and seven faces' affinities 0.3 and 0.4 eV off on average, and up to 0.9 and 1.2; the surface energy is untested."}, "notes": ["The cut breaks 10.4 Tl–Cl (3.21 to 3.25 Å) bonds per nm², for the two new faces together.", "The slab is bare and stoichiometric. A learned potential (PET-OMat) chose its cut and starting positions, from which r²SCAN+rVV10 relaxed it, with its middle held. A reconstruction may have been missed.", "The remaining notes are on the crystal's structure and ground state.", "The gap of a halide in r²SCAN+rVV10 is typically 25 to 35% too narrow, by our tests."], "structure": {"origin_choice": 2, "cell": {"a": 6.975, "c": 15.058}, "sites": [["Tl", "4a", 0, 0.25, 0.125], ["Tl", "4b", 0, 0.25, 0.625], ["Cl", "16f", 0.1708, 0.0082, 0.2141]], "relaxed_in": "r²SCAN+rVV10", "starting_structure": "a calculated one from the Materials Project", "slab": {"atoms": 36, "thickness_A": 19.0, "surface_cell": {"a": 6.98, "b": 9.0, "gamma": 112.8}}}, "values": {"surface_energy_J_per_m2": 0.19, "ionisation_energy_eV": 6.89, "electron_affinity_eV": 4.63, "ionisation_energy_hse06_eV": 7.24, "electron_affinity_hse06_eV": 4.27, "gap_at_face_eV": 2.27, "tensile_surface_stress_averaged_over_directions_N_per_m": 0.3, "outer_atoms_move_out_from_slab_middle_A": {"Cl": 0.09, "Tl": -0.21}}, "ground_state": {"method": "r²SCAN+rVV10", "program": "dft", "energy_above_hull_meV_per_atom": 12, "magnetic_order": "none"}, "notes_on_the_results": {"notes": ["The values leave out spin–orbit coupling, which takes the crystal's gap from 2.27 to 2.26 eV, and can move both band edges."]}, "run_times": {"this_property": ["The learned potential PET-OMat, first guess at the structure, which DFT may not use (12 atoms): 10 s on 4 vCPUs (AMD EPYC).", "The learned potential PET-OMat, screening and relaxations of candidate slabs, 3 runs (at most 128 atoms): from 72 s (1 face) to 4.6 min (12 faces) on 16 vCPUs, summing to 7.4 min.", "r²SCAN+rVV10 relaxation in a fixed cell, 6 runs (cell with vacuum): from 11 s (24 atoms, 9 k-points, 7 steps) to 51 s (60 atoms, 4 k-points, 8 steps) on 16 vCPUs (AMD EPYC), summing to 2.9 min.", "r²SCAN+rVV10 single point, 6 runs: from 12 s (12 atoms, 36 k-points) to 23 s (24 atoms, 9 k-points, cell with vacuum) on 4 vCPUs (AMD EPYC), summing to 94 s.", "r²SCAN+rVV10 single point, 6 runs (cell with vacuum): from 11 s (24 atoms, 9 k-points) to 28 s (60 atoms, 9 k-points) on 16 vCPUs (AMD EPYC), summing to 97 s.", "r²SCAN+rVV10 single point with band energies, 3 runs (9 k-points, cell with vacuum): from 27 s (36 atoms, bands at 20 k-points) to 55 s (60 atoms, bands at 14 k-points) on 16 vCPUs (AMD EPYC), summing to 1.8 min.", "r²SCAN+rVV10 single point with band energies, 2 runs (12 atoms, bands at 1 k-point): 7 s (3×3×3 k-mesh) and 9 s (32 k-points) on 4 vCPUs (AMD EPYC).", "HSE06 single point with band energies (12 atoms, 32 k-points, bands at 3 k-points): 18 s on 16 vCPUs (AMD EPYC).", "HSE06 single point, 3 runs (4 k-points, cell with vacuum): from 27 s (24 atoms) to 84 s (36 atoms) on 16 vCPUs, summing to 2.4 min.", "Together these used 4.5 vCPU-hours.", "These runs were for 3 cuts of its faces together."]}}